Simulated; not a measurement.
{"formula": "Ba3ScIr2O9", "space_group": "P-3m1", "property": "magnetic moments under pressure", "method": {"name": "r²SCAN, from cells of slightly less and more volume with the shape and atoms relaxed, at 0 K", "program": "dft", "known_error": "In our tests of r²SCAN on three strongly magnetic metals, the net moment's fall with pressure was within 12% of the measured one in two of them, but three times too small in YFe₂, and in 29 crystals whose d ln m/d ln V was 1 or more, another meta-GGA found no magnetic order in half, and typically differed by a factor of two in the rest."}, "notes": ["The values leave out spin–orbit coupling.", "The remaining notes are on the crystal's structure and ground state.", "Without a U, r²SCAN can turn an insulating oxide or halide with moments into a metal.", "The magnetic orders were compared without spin–orbit coupling, which is strong on Ir, and can change which is lowest.", "r²SCAN can give a metal moments that are too large, or that the real one lacks, and can choose the wrong order."], "caution": "The crystal's structure or ground state is in some doubt; see the notes after the results.", "values": {"log_moment_slope_with_log_volume": 0.1, "hydrostatic_bulk_modulus_GPa": 172}, "structure": {"cell": {"a": 5.736, "c": 7.021}, "sites": [["Ba", "1a", 0, 0, 0], ["Ba", "2d", "1/3", "2/3", 0.3333], ["Sc", "1b", 0, 0, 0.5], ["Ir", "2d", "1/3", "2/3", 0.8358], ["O", "3e", 0.5, 0, 0], ["O", "6i", 0.1721, 0.8279, 0.6727]], "relaxed_in": "r²SCAN", "starting_structure": "a calculated one from the Alexandria database"}, "ground_state": {"method": "r²SCAN", "program": "dft", "energy_above_hull_meV_per_atom": 19, "magnetic_order": "ferromagnetic"}, "notes_on_the_results": {"notes": ["With 2% less and more volume (steps of 0.02 in ln V), and the shape and atoms relaxed, in the same magnetic order, the pressure changes by +3.60 and −3.28 GPa, which is a bulk modulus of 172 GPa. Each 1% of volume changes a by 0.33% and c by 0.34%.", "The integral of the spin density's size, which is 0.21 μB per atom, changes by −0.19% when squeezed and by +0.20% when stretched, so d ln m/d ln V is 0.10. The net moment doesn't change.", "The remaining notes are on the crystal's structure and ground state.", "The Ir ions lie on a symmetry axis and, by a rough count from the net moment, may have their d level partly filled, and no run started from a Jahn–Teller distortion that alternates from ion to ion. So r²SCAN could have missed a gap that needs such a distortion, or an order of the orbitals or charges.", "Spin–orbit coupling takes the ground state's density of states at the Fermi level from 0.22 to 0.29 per eV per atom."]}, "run_times": {"this_property": ["r²SCAN relaxation in a fixed cell, 5 runs (15 atoms, 525 k-points, spin-polarised): from 15 s (1 step) to 33 s (5 steps) on 16 vCPUs (AMD EPYC), summing to 2.1 min."]}}